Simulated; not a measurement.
{"subject": "A step of wet etching: the Ti–N bond of TiF₃–NHTi(OH)₃, attacked in water by water, with 3 further water molecules", "context": "The cluster is a free molecule that stands for one site of the oxidised surface of a nitride of Ti, with no lattice to hold it. A metal starts with at most four neighbours here, fewer than it has in many solids, and so may react far more easily than its film. Its levels include its uptake of water, which is taken to be fast, so they aren't like for like with a nonmetal's. It can take up only the case's own few waters, which it shares with any second metal, so it may still have too few. The etchant is met in rinses and every aqueous bath. Clusters and etchants are crossed systematically, so this needn't be a workable etch, and one step's rate isn't a film's etch rate.", "cluster_smiles": "[OH][Ti]([OH])([OH])[NH:2][Ti:1]([F])([F])[F]", "etchant_smiles": "[OH2:3]", "numbered_atoms": "1 is the centre, 2 leaves it, and 3 or an atom like it attacks. Protons on N, O, S and halogens are free to move, so the names are of the starting forms.", "total_charge": 0, "method": {"search": "A learned potential (OrbMol-v2), with a correction for the solvent that we fitted to DFT, searched at random for the complexes, intermediates and saddles, with protons passing directly or by way of the other molecules. It kept only paths on which the named etchant breaks the named bond, though a water may bind the centre too, and which leave the cluster's other bonds whole. So an attack by another of the molecules, on another bond or on a capping group may be faster. It also left out structures with a further bridge to a metal, which can be much lower. Most of that search ran on a quicker network that we taught to copy the potential, which then refined the lowest. A second search tried more of the waters on each metal, and other ways of sharing them and their protons, at the minima and saddles of the likelier paths, and a third did so again at those that then seemed to decide the barrier. DFT converged those that seemed clearly lower, and ωB97M-V chose among them. B3LYP-D4 binds each of a metal's ligands about 10 kJ/mol more weakly than ωB97M-V. That, and its liking for H₃O⁺, were then allowed for in choosing those forms, the paths and the side wells. All structures are closed shells, so no path by way of radicals, or of the solid's own electrons and holes, was searched.", "structures_and_vibrations": "B3LYP-D4 in PySCF, in a C-PCM continuum of water with SMD's radii (but at least 2 Å for metals), then converged the lowest candidates, followed each saddle downhill to both its ends by relaxations in short steps, and gave the vibrations, by differences of its forces. Its basis is def2-SVP on H to F, and def2-TZVP on heavier atoms without the main groups' f functions, with diffuse functions on N, chalcogens and halogens. Every structure, vibration and energy here is from DFT or beyond. ", "energies": "Final energies are single points by PySCF, in the def2-TZVPD basis with density fitting, in SMD's continuum of water at 25 °C, with SMD18's radii for Br and I and at least 2 Å for each metal. Elements past Kr have def2's scalar-relativistic core potentials, and there is no other relativity, no spin–orbit coupling and no counterpoise correction. The second continuum is C-PCM, with 1.2 times the van der Waals radii (1.32 Å for H, and at least 2.4 Å for metals) and no surface tensions. The values in a vacuum are on the same structures. There most ions with two or more negative charges don't bind their last electrons, which only the basis holds in. CCSD(T) is a composite estimate of its basis limit in a vacuum, with ωB97M-V's solvation energy added: Hartree–Fock in quadruple zeta, MP2's correlation extrapolated from triple and quadruple zeta (both by PySCF), and Psi4's DLPNO-CCSD(T) less its local MP2 in triple zeta, with its normal cut-offs, but for a tight one on pairs and looser ones on triples. The bases are jun-cc-pV(n+d)Z for H, B to F and Al to Cl, cc-pwCVnZ for the d block, and aug-cc-pwCVnZ less its highest diffuse shell for the heavier p block, with core potentials from Cu on. The d block's outer cores and the heavier p block's d shells are correlated, and other cores are frozen. On 14 small reactions of ours, the local approximation was 0.014 eV (0.6% of their mean size) from canonical CCSD(T) on average, and at most 0.04 eV (3%), and bound every complex a little too weakly.", "charges_and_bond_orders": "Charges, Wiberg's bond orders (both in intrinsic atomic orbitals) and frontier levels are ωB97M-V's in SMD. Atoms are numbered by their lines in that point's own structure, and angles are in degrees.", "free_energies": "A free energy adds to each method's energy the zero-point and thermal terms of a rigid rotor and harmonic oscillator, with Grimme's free-rotor entropy for soft modes, at 1 mol/L. Each state is the lowest arrangement that was found for it, with no symmetry number or entropy of conformers, so values are for one bond. Changes of conformer and of hydrogen bonds, the moves of protons away from an intermediate's centre or within the reactants' and products' complexes, and a metal's uptake of water are all taken to be fast.", "barriers_and_rates": "The barrier is the largest rise in free energy along the path, from the separate reactants, their complex, or any intermediate that is reached before that rise's top. B3LYP-D4, with estimated thermal terms, judges which minima off the path are so reached. But where such a minimum seemed deep enough to raise the barrier, and its way in lay within about 30 kJ/mol of that top, ωB97M-V at 25 °C settles it for all methods. Every method's barrier is along the path that is lowest by ωB97M-V, which needn't be its own lowest. Rates are Eyring's, with no tunnelling or recrossing. The continuum is that of pure water at 25 °C at every temperature, which is a rough stand-in for a hot or concentrated bath, and its own entropy is counted in the energy. Bringing molecules together costs a gas's entropy here, so a barrier from the separate reactants probably grows too fast with temperature, by roughly 15 kJ/mol in 100 K, and these rates give no reliable activation energy."}, "known_errors": "These calculations missed their check against measurements, in every method. On 31 measured rates of molecules in water, ωB97M-V's barriers are 13 kJ/mol (17%) off on average, which is over a hundredfold in rate. It orders 49 of 53 clearly different pairs of molecules' rates rightly, but its differences are about as far off as the measured ones are large. Against 19 etch rates of Si, Ge and their compounds, each taken as one site's barrier, it's 27 kJ/mol (30%) off, and orders only 16 of 21 clear pairs rightly, so it doesn't predict selectivities. Its 22 activation energies are 30 kJ/mol (51%) too low on average. No molecule tested an oxidation, fluoride's attack on Si, or any bond of Si or Ge but Si–O, and nothing tested HfO₂, ZrO₂, a low-k film or any III–V compound but AlN. For metals, ωB97M-V's barriers are 15 kJ/mol (29%) too low on average for eight exchanges on dissolved Al and Ga. Against nine etch rates of metals' oxides they are 44 (54%) too low, and order only 8 of 14 clear pairs rightly. In our own tests, three new searches in place of the one, with an earlier and less thorough way of following them up, moved 102 barriers by 4 kJ/mol (6%) on average, 13 of them by over 10, and by at most 26. Converging and vibrating the structures again in a triple-zeta basis on every atom moved 21 smaller cases' barriers by 1.2 kJ/mol (1.4%) on average, and by at most 4. The forces leave out the grid's response. Adding it, on a finer grid, moved 34 structures' free energies by 0.3 kJ/mol on average (0.4% of a typical barrier), and by at most 3.", "separate_reactants": {"about": "The zero of every level is the cluster alone at 1 mol/L, and the etchant together with its waters at 13.8 mol/L, which is pure water's 55.3 shared among such clusters, each in the continuum. Its metal has taken up no more water there, so the other levels include any that it then binds.", "cluster": {"centre": "Ti6", "centre's_charge": 1.63, "centre's_neighbours": [{"atoms": "Ti6–N5", "group": "NH(Ti), which leaves", "length_ang": 1.831, "bond_order": 1.19, "charge": -0.93, "hydrogen_bonds_accepted": 0}, {"atoms": "Ti6–F7", "group": "F", "length_ang": 1.799, "bond_order": 0.78, "charge": -0.51, "hydrogen_bonds_accepted": 0, "angle_from_the_leaving_atom": 109}, {"atoms": "Ti6–F8", "group": "F", "length_ang": 1.783, "bond_order": 0.84, "charge": -0.48, "hydrogen_bonds_accepted": 0, "angle_from_the_leaving_atom": 107}, {"atoms": "Ti6–F9", "group": "F", "length_ang": 1.797, "bond_order": 0.79, "charge": -0.51, "hydrogen_bonds_accepted": 0, "angle_from_the_leaving_atom": 110}], "highest_filled_eV": -10.385, "lowest_empty_eV": 0.105}, "etchant_with_its_waters": {"molecules": "4 H₂O", "highest_filled_eV": -11.552}}, "mechanism": "hydrolysis, in which the metal's uptake of water isn't counted as a step of its own", "lowest_path_found": [{"point": "the reactants' complex", "molecules": "Ti₂H₁₀NO₆F₃ + H₂O", "free_energy_at_25_C_kJ_per_mol": {"ωB97M-V": -87.0, "PBE0-D3(BJ)": -69.4, "r²SCAN-D4": -89.2, "LC-ωPBE-D3(BJ)": -80.0, "ωB97M-V in C-PCM": -93.5}, "energy_without_thermal_terms_by_ωB97M-V_kJ_per_mol": -163.4, "centre": "Ti6", "centre's_charge": 1.59, "centre's_neighbours": [{"atoms": "Ti6–N5", "group": "NH₂(Ti), which leaves", "length_ang": 2.209, "bond_order": 0.4, "charge": -0.93, "hydrogen_bonds_accepted": 0}, {"atoms": "Ti6–F7", "group": "F", "length_ang": 1.843, "bond_order": 0.72, "charge": -0.54, "hydrogen_bonds_accepted": 0, "angle_from_the_leaving_atom": 170}, {"atoms": "Ti6–F8", "group": "F", "length_ang": 1.877, "bond_order": 0.62, "charge": -0.55, "hydrogen_bonds_accepted": 1, "angle_from_the_leaving_atom": 85}, {"atoms": "Ti6–F9", "group": "F", "length_ang": 1.859, "bond_order": 0.67, "charge": -0.55, "hydrogen_bonds_accepted": 1, "angle_from_the_leaving_atom": 86}, {"atoms": "Ti6–O10", "group": "OH", "length_ang": 1.809, "bond_order": 1.05, "charge": -0.74, "hydrogen_bonds_accepted": 0, "angle_from_the_leaving_atom": 91}, {"atoms": "Ti6–O11", "group": "OH₂", "length_ang": 2.223, "bond_order": 0.28, "charge": -0.74, "hydrogen_bonds_accepted": 0, "angle_from_the_leaving_atom": 85}]}, {"point": "saddle 1", "what": "Between the two ends of its descents, Ti6–N5 breaks.", "unstable_mode_per_cm": "58i", "that_mode_mostly_changes": ["N5–Ti6"], "free_energy_at_25_C_kJ_per_mol": {"ωB97M-V": -56.6, "PBE0-D3(BJ)": -35.3, "r²SCAN-D4": -59.3, "LC-ωPBE-D3(BJ)": -47.1, "ωB97M-V in C-PCM": -62.4}, "energy_without_thermal_terms_by_ωB97M-V_kJ_per_mol": -121.3, "centre": "Ti6", "centre's_charge": 1.6, "centre's_neighbours": [{"atoms": "Ti6–N5", "group": "NH₂(Ti), which leaves", "length_ang": 3.108, "bond_order": 0.05, "charge": -0.85, "hydrogen_bonds_accepted": 0}, {"atoms": "Ti6–F7", "group": "F", "length_ang": 1.852, "bond_order": 0.68, "charge": -0.57, "hydrogen_bonds_accepted": 0, "angle_from_the_leaving_atom": 77}, {"atoms": "Ti6–F8", "group": "F", "length_ang": 1.902, "bond_order": 0.56, "charge": -0.57, "hydrogen_bonds_accepted": 1, "angle_from_the_leaving_atom": 83}, {"atoms": "Ti6–F9", "group": "F", "length_ang": 1.853, "bond_order": 0.68, "charge": -0.56, "hydrogen_bonds_accepted": 0, "angle_from_the_leaving_atom": 69}, {"atoms": "Ti6–O10", "group": "OH", "length_ang": 1.902, "bond_order": 0.74, "charge": -0.81, "hydrogen_bonds_accepted": 1, "angle_from_the_leaving_atom": 79}, {"atoms": "Ti6–O12", "group": "OH", "length_ang": 1.804, "bond_order": 1.05, "charge": -0.74, "hydrogen_bonds_accepted": 0, "angle_from_the_leaving_atom": 173}]}, {"point": "the products' complex", "molecules": "TiH₅O₃F₃ + TiH₇NO₄", "free_energy_at_25_C_kJ_per_mol": {"ωB97M-V": -142.6, "PBE0-D3(BJ)": -127.1, "r²SCAN-D4": -149.0, "LC-ωPBE-D3(BJ)": -142.3, "ωB97M-V in C-PCM": -151.4}, "energy_without_thermal_terms_by_ωB97M-V_kJ_per_mol": -212.5, "centre": "Ti6", "centre's_charge": 1.58, "centre's_neighbours": [{"atoms": "Ti6–N5", "group": "NH₃(Ti), which leaves", "length_ang": 6.05, "bond_order": 0, "charge": -0.78, "hydrogen_bonds_accepted": 0}, {"atoms": "Ti6–F7", "group": "F", "length_ang": 1.883, "bond_order": 0.59, "charge": -0.56, "hydrogen_bonds_accepted": 1}, {"atoms": "Ti6–F8", "group": "F", "length_ang": 1.832, "bond_order": 0.74, "charge": -0.54, "hydrogen_bonds_accepted": 0}, {"atoms": "Ti6–F9", "group": "F", "length_ang": 1.842, "bond_order": 0.7, "charge": -0.55, "hydrogen_bonds_accepted": 0}, {"atoms": "Ti6–O10", "group": "OH₂", "length_ang": 2.158, "bond_order": 0.32, "charge": -0.73, "hydrogen_bonds_accepted": 0}, {"atoms": "Ti6–O11", "group": "OH₂", "length_ang": 2.366, "bond_order": 0.19, "charge": -0.74, "hydrogen_bonds_accepted": 0}, {"atoms": "Ti6–O12", "group": "OH", "length_ang": 1.754, "bond_order": 1.25, "charge": -0.7, "hydrogen_bonds_accepted": 0}]}], "barrier": {"at_25_C_kJ_per_mol": {"ωB97M-V": 30.3, "PBE0-D3(BJ)": 34.2, "r²SCAN-D4": 30.0, "LC-ωPBE-D3(BJ)": 32.9, "ωB97M-V in C-PCM": 31.2}, "range_over_the_methods_kJ_per_mol": 4.2, "that_range_as_percent_of_ωB97M-V's_barrier": 14, "by_ωB97M-V_it_runs": "from the reactants' complex to saddle 1", "its_parts_by_ωB97M-V_kJ_per_mol": {"energy_in_a_vacuum": 78.9, "the_continuum": -36.8, "zero_point_energy": -9.6, "thermal_enthalpy": 1.7, "minus_T_times_entropy": -3.9}, "the_same_rise_by_the_structures'_B3LYP-D4_kJ_per_mol": 33.2}, "rates": [{"celsius": 25, "barrier_by_ωB97M-V_kJ_per_mol": 30.3, "log10_of_the_rate_per_second_in_pure_water": {"ωB97M-V": 7.5, "PBE0-D3(BJ)": 6.8, "r²SCAN-D4": 7.5, "LC-ωPBE-D3(BJ)": 7.0, "ωB97M-V in C-PCM": 7.3}}, {"celsius": 80, "barrier_by_ωB97M-V_kJ_per_mol": 29.9, "log10_of_the_rate_per_second_in_pure_water": {"ωB97M-V": 8.4, "PBE0-D3(BJ)": 7.9, "r²SCAN-D4": 8.5, "LC-ωPBE-D3(BJ)": 8.1, "ωB97M-V in C-PCM": 8.3}}, {"celsius": 160, "barrier_by_ωB97M-V_kJ_per_mol": 29.2, "log10_of_the_rate_per_second_in_pure_water": {"ωB97M-V": 9.4, "PBE0-D3(BJ)": 9.0, "r²SCAN-D4": 9.5, "LC-ωPBE-D3(BJ)": 9.1, "ωB97M-V in C-PCM": 9.3}}], "net_reaction": {"about": "That bond's reaction with the neutral reagent, between separate molecules in the continuum with no explicit water, each at 1 mol/L but for water, which is pure. The form of [NH2][Ti]([OH])([OH])[OH] that is used has NH₃(Ti) and O(Ti) in place of the named form's NH₂(Ti) and OH(Ti), since none was found that is clearly lower by ωB97M-V. Against eight measured equilibria, ωB97M-V's net reactions are 28 kJ/mol (109%) too favourable for the four in which HF replaces a borate's OH, and 6 (47%) off on average for the rest.", "smiles": "O + [OH][Ti]([OH])([OH])[NH][Ti]([F])([F])[F] >> [NH2][Ti]([OH])([OH])[OH] + [OH][Ti]([F])([F])[F]", "free_energy_at_25_C_kJ_per_mol": {"ωB97M-V": -84.0, "PBE0-D3(BJ)": -79.9, "r²SCAN-D4": -84.1, "LC-ωPBE-D3(BJ)": -92.1, "CCSD(T)": -102.0, "ωB97M-V in C-PCM": -77.6}, "energy_without_thermal_terms_by_ωB97M-V_kJ_per_mol": -76.5}, "starts_in_the_search": 13193, "series": ["MF₃–NHM(OH)₃, in which what changes is the element M", "TiF₃–NHTi(OH)₃ with each etchant"], "structures_ang": {"the separate cluster": ["O 1.123 1.257 -0.758", "Ti 0.406 -0.355 -1.121", "O -0.758 -0.428 -2.504", "O 1.654 -1.646 -1.383", "N -0.569 -0.708 0.527", "Ti -0.622 0.448 1.946", "F 1.032 0.622 2.633", "F -1.730 -0.245 3.158", "F -1.200 2.061 1.407", "H 0.754 2.136 -0.943", "H -1.556 0.119 -2.603", "H 2.529 -1.652 -0.960", "H -1.063 -1.608 0.599"], "the reactants' complex": ["O 1.659 -1.018 1.524", "Ti 0.925 0.623 1.400", "O -0.678 0.274 2.287", "O 2.247 1.671 2.083", "N 0.781 0.477 -0.637", "Ti -1.090 -0.048 -1.688", "F -2.744 -0.602 -2.281", "F -1.827 1.415 -0.772", "F -0.240 -1.651 -2.095", "O -0.543 0.855 -3.157", "O -1.608 -1.162 0.166", "O 0.401 -3.054 0.190", "O -0.132 2.535 0.952", "H 1.292 -1.837 1.111", "H -1.229 1.021 2.570", "H 2.119 2.583 2.391", "H 1.042 1.379 -1.048", "H 1.473 -0.195 -0.980", "H 0.241 0.683 -3.703", "H -1.479 -0.654 1.004", "H -1.054 -1.967 0.283", "H 0.461 -4.014 0.306", "H 0.454 -2.887 -0.770", "H 0.399 3.231 0.532", "H -0.872 2.343 0.331"], "saddle 1": ["O -0.684 -1.611 -0.937", "Ti 1.140 -1.122 0.145", "O 2.069 -2.333 -0.894", "O 2.380 -0.677 1.410", "N 1.243 0.452 -0.899", "Ti -1.309 2.224 -0.992", "F 0.059 3.470 -0.918", "F -2.185 0.537 -0.935", "F -0.766 1.769 -2.705", "O -1.091 1.973 0.880", "O 0.515 -3.058 1.285", "O -2.733 3.304 -1.239", "O -0.391 -0.443 1.477", "H -1.328 -0.860 -0.984", "H 2.078 -3.284 -0.701", "H 2.214 -0.093 2.166", "H 0.918 0.510 -1.865", "H 1.843 1.245 -0.674", "H -0.494 2.604 1.313", "H -0.144 -2.939 1.988", "H 1.260 -3.515 1.708", "H -3.185 3.756 -0.506", "H -0.539 -1.911 -1.848", "H -0.192 -0.512 2.424", "H -0.679 0.514 1.303"], "the products' complex": ["O 0.294 -0.557 -1.673", "Ti -0.729 -1.648 -0.923", "O -0.249 -1.843 0.927", "O -2.092 -2.326 -2.006", "N 0.453 -3.444 -1.329", "Ti 0.798 1.859 1.563", "F -0.942 1.849 0.843", "F 0.291 2.576 3.171", "F 2.553 2.399 1.705", "O 1.337 1.530 -0.500", "O 0.617 4.069 0.736", "O 0.906 0.158 1.978", "O -2.196 -0.234 -0.187", "H 2.293 1.498 -0.658", "H 1.170 4.715 1.203", "H -2.139 -2.120 -2.952", "H 0.017 -4.278 -0.926", "H 1.396 -3.383 -0.936", "H 0.944 0.719 -0.957", "H -0.818 -2.336 1.538", "H -0.283 4.433 0.766", "H 0.434 -0.673 1.585", "H 0.556 -3.621 -2.332", "H -1.791 0.569 0.224", "H -2.818 0.086 -0.859"]}, "run_times": ["search by a learned potential (OrbMol-v2) plus a model of solvation (25 atoms): 840 s on 32 vCPUs (Intel Xeon).", "convergence of saddles, with the descents to their ends, by B3LYP-D4 in C-PCM water, in PySCF, 2 runs (25 atoms): 772 to 909 s each on 16 vCPUs (AMD EPYC).", "relaxation of the lowest candidates by B3LYP-D4 in C-PCM water, in PySCF, 3 runs (25 atoms): 182 to 778 s each on 16 vCPUs (AMD EPYC, Intel Xeon).", "search by a learned potential (OrbMol-v2) plus a model of solvation, 7 runs (10 to 25 atoms): 38 to 923 s each on 16 vCPUs (AMD EPYC, Intel Xeon).", "vibrations by B3LYP-D4 in C-PCM water, in PySCF, 4 runs (25 atoms): 746 to 958 s each on 32 vCPUs (AMD EPYC, Intel Xeon).", "def2-TZVPD single points in PySCF, in four functionals in SMD water, and in ωB97M-V also in C-PCM and a vacuum, 5 runs (25 atoms): 891 to 1,086 s each on 8 vCPUs (AMD EPYC, Intel Xeon).", "relaxation of the lowest candidates by B3LYP-D4 in C-PCM water, in PySCF (13 atoms): 367 s on 8 vCPUs (AMD EPYC).", "vibrations by B3LYP-D4 in C-PCM water, in PySCF (13 atoms): 212 s on 16 vCPUs (AMD EPYC).", "relaxation of the lowest candidates by B3LYP-D4 in C-PCM water, in PySCF, 4 runs (3 to 12 atoms): 17 to 133 s each on 4 vCPUs (AMD EPYC).", "vibrations by B3LYP-D4 in C-PCM water, in PySCF, 4 runs (3 to 12 atoms): 7 to 235 s each on 4 vCPUs (AMD EPYC, Intel Xeon).", "search by a learned potential (OrbMol-v2) plus a model of solvation, 3 runs (3 to 10 atoms): 10 to 238 s each on 4 vCPUs (AMD EPYC).", "def2-TZVPD single points in PySCF, in four functionals in SMD water, and in ωB97M-V also in C-PCM and a vacuum, 5 runs (3 to 13 atoms): 18 to 546 s each on 4 vCPUs (AMD EPYC)."]}